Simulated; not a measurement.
{"step": "CH3N* → CH2N* + H*", "face": "Al₃Sc(111)", "about": "Part of a network of reactions for the thermal atomic layer deposition of Al3Sc on itself. The slab was cut from the crystal at rev-vdW-DF2's lattice (a = 4.094 Å), and is 7.3 Å thick, with its lowest 50% of atoms held and Al and Sc outermost. In rev-vdW-DF2 it had the lowest surface energy of 9 endings of 5 low-index faces that aren't polar, each in its smallest cell, at chemical potentials midway between those of the film's equilibria with its two neighbouring solids. In rev-vdW-DF2's tests of this slab with Cl, CO and an adatom, a finer k-mesh than the energies' moved an energy of adsorption by up to 0.03 eV (2.3%), a wider cell (where the site was the same) by 0.04 eV (2.8%), and more held layers by 0.11 eV (7.6%), where the percentages are of those energies' mean size.", "method": "Plane-wave PAW DFT in our DFT code. rev-vdW-DF2 made the structures and vibrations, from starts that learned potentials proposed, and r²SCAN+rVV10, optB88-vdW and RPBE are single points on those structures. optB88-vdW is close kin to rev-vdW-DF2, so their agreement shows little, and RPBE has no dispersion, so it binds large fragments too weakly. A star marks what is adsorbed. Each fragment is alone in its cell on a clean face, where a film that grows is crowded and rough. Energies are electronic, with no zero-point energy unless they say so. The slab is Al48Sc16, with its lowest 32 atoms held, in a cell of 1.16 nm² by 25 Å, with a dipole correction. Its k-mesh is 2×2 shifted for structures and 3×3 shifted for energies, which are extrapolated from a Gaussian smearing of 0.2 eV. Each energy had a search for lower electronic states. rev-vdW-DF2's also tested for a magnet, and the other methods have spin only where it found one. Wavenumbers are with the slab held still, so by the reduced mass the stretch of a bond to one of its atoms is too low, by up to about half where that atom is much the lighter. Reactants and products are each at their lowest found, and apart, from runs that aren't among those timed here. Atoms count as bonded within 1.22 times the sum of their covalent radii plus 0.1 Å, and hollows of different stacking aren't told apart.", "search": "The learned potential PET-MAD began 18 scans and 40 guesses with the bonds half made, and refined the lowest, which it also tried at 24 other places. Another learned potential climbed from 32 copies of the lowest tops. DFT tried 2 of the lowest paths, and a lower one may exist. Moves between sites and conformers are taken to be faster than the step. One calculator jumped between all these structures, which is the likely cause of any warning on its trajectory's energy.", "known_errors": ["Against 15 barriers of small molecules on Ru, Rh, Ir and NiAl, derived from measurements (three are those of functionals that match molecular beams, one of them RPBE), the mean absolute error was 0.41 eV (46% of the mean size) in rev-vdW-DF2, 0.50 (55%) in r²SCAN+rVV10, 0.35 (39%) in optB88-vdW and 0.16 (18%) in RPBE. On average rev-vdW-DF2 put the 7 from the gas 0.56 eV (77%) too low, the 5 splittings on the surface 0.29 eV (31%) too low and the 3 recombinations 0.28 eV (22%) too high. In rev-vdW-DF2, 29 differences between them of over 0.2 eV (0.87 on average) were 58% off, and 86% had the right sign. So rev-vdW-DF2 missed our pass mark (0.2 eV and 25%, with differences under 50% off and 85% right in sign). RPBE met it. Trends between faces are barely tested. No measured case had a halogen, a precursor or a large ligand, or was on Mo or a silicide.", "A random 162 steps were searched again on PET-MAD alone, about three times as hard and from another seed. In rev-vdW-DF2 its top was over 0.1 eV lower (about 14% of a typical barrier) in 24, and that much higher in 11. Only 10 of the lower ones were converged saddles that lead to the products, and those were at most 0.5 eV lower.", "As a test of the program alone, VASP made r²SCAN+rVV10 single points on the same structures for 1099 steps of smaller fragments without spin. Its barriers differed from our DFT code's by a mean 0.004 eV (0.6% of their mean size), and by at most 0.03."], "outcome": "The top is a saddle that was converged on DFT's forces, with a negative curvature along its mode. DFT relaxations from its two sides gave the structures before and after it. Those could stop at 0.05 eV/Å, so either may be a shelf and no true minimum.", "top_above_the_reactants_eV": {"rev-vdW-DF2": 0.95, "r²SCAN+rVV10": 1.02, "optB88-vdW": 0.98, "RPBE": 1.02, "range": "0.07 eV, 7% of their mean size (0.07 eV without RPBE)"}, "reaction_energy_eV": {"rev-vdW-DF2": 0.66, "r²SCAN+rVV10": 0.74, "optB88-vdW": 0.65, "RPBE": 0.72, "range": "0.09 eV, 13% of their mean size (0.09 eV without RPBE)", "signs": "agree"}, "rates": {"about": "By transition-state theory, at kT/h over the highest in free energy of the top and the two sides, with no tunnelling, diffusion or count of equivalent paths. Where two fragments meet, a constant is per site, and is to be multiplied by both coverages. The adsorbate's atoms vibrate harmonically on a rigid slab, with imaginary modes and those under 50 cm⁻¹ raised to that, which understates the entropy of what is loosely bound.", "°C": [200, 300, 400], "forward": {"rev-vdW-DF2_zero_point_change_to_the_top_eV": -0.18, "rev-vdW-DF2_prefactor_over_the_top_at_300_°C_per_s": "4.9e+12", "log10_rate_constant_per_s": {"rev-vdW-DF2": [4.4, 5.9, 7.0], "r²SCAN+rVV10": [3.7, 5.3, 6.4], "optB88-vdW": [4.1, 5.6, 6.7], "RPBE": [3.6, 5.3, 6.4], "range": [0.8, 0.6, 0.6], "range_without_RPBE": [0.7, 0.6, 0.6]}}, "backward": {"rev-vdW-DF2_zero_point_change_to_the_top_eV": -0.01, "rev-vdW-DF2_prefactor_over_the_top_at_300_°C_per_s": "4.4e+12", "log10_rate_constant_per_s": {"rev-vdW-DF2": [9.7, 10.2, 10.6], "r²SCAN+rVV10": [9.7, 10.3, 10.6], "optB88-vdW": [9.2, 9.9, 10.3], "RPBE": [9.5, 10.1, 10.5], "range": [0.5, 0.4, 0.3], "range_without_RPBE": [0.5, 0.4, 0.3]}}}, "in_rev-vdW-DF2": {"apart": {"CH3N*": "C to 1 Sc; H to 1 Sc; N to 2 Al and 1 Sc", "CH2N*": "C to 1 Sc; N to 2 Al and 1 Sc", "H*": "H to 2 Al and 1 Sc"}, "along_the_path": {"before": {"eV_against_the_top_on_the_structures_mesh": -0.98, "parting_C1–H3_Å": 1.14, "bonded": "C to 1 Sc; H to 1 Sc; N to 2 Al and 1 Sc"}, "top": {"eV_against_the_top_on_the_structures_mesh": 0.0, "parting_C1–H3_Å": 1.79, "bonded": "C to 1 Sc; H to 1 Al and 1 Sc; N to 2 Al and 1 Sc"}, "after": {"eV_against_the_top_on_the_structures_mesh": -0.26, "parting_C1–H3_Å": 2.82, "bonded": "C to 1 Sc; H to 2 Al and 1 Sc; N to 2 Al and 1 Sc"}}, "at_the_top": {"bonds_to_the_slab_Å": {"C1–Sc(s)": [2.42], "H3–Sc(s)": [1.97], "H3–Al(s)": [1.97], "N5–Al(s)": [1.93, 1.94], "N5–Sc(s)": [2.26]}, "own_bonds_Å": {"C1–H2": 1.1, "C1–H4": 1.1, "C1–N5": 1.36}, "bader_charge_e": -1.92, "bader_charges_e": {"C1": 0.33, "H2": 0.03, "H3": -0.51, "H4": 0.04, "N5": -1.82}, "work_function_eV": {"clean": 4.43, "with_it": 4.18}, "d_band_centre_of_the_bonded_atoms_when_clean_eV": 1.95, "largest_move_of_a_slab_atom_Å": 0.15, "wavenumbers_cm-1": "801i 206 248 351 379 446 513 728 977 1120 1212 1305 1443 2933 3032", "structure_Å": "C1 0.00 0.00 2.05; H2 0.81 0.56 2.55; H3 -1.06 1.17 1.22; H4 -0.90 -0.16 2.66; N5 0.32 -0.91 1.09; Sc(s) 0.35 0.99 -0.14; Al(s) -2.54 1.01 -0.08; Al(s) -1.09 -1.66 -0.01; Al(s) 1.88 -1.49 0.10"}}, "run_times": ["a search for a fragment's poses with the learned potential PET-MAD (69 atoms): 235 s on 16 vCPUs (AMD EPYC).", "a search for a step's saddles with the learned potential PET-MAD (69 atoms): 968 s on 16 vCPUs (AMD EPYC).", "rev-vdW-DF2 search for a saddle and its ends in our DFT code, with the learned potential PET-MAD choosing the steps (69 atoms): 581 s on 16 vCPUs (AMD EPYC).", "rev-vdW-DF2 relaxation of a slab in our DFT code (64 atoms): 17 s on 16 vCPUs (AMD EPYC).", "rev-vdW-DF2 single point on a slab in our DFT code, with a search for lower electronic states, 3 runs (64 to 69 atoms): 14 to 219 s each on 16 vCPUs (AMD EPYC).", "r²SCAN+rVV10 single point on a slab in our DFT code, with a search for lower electronic states, 2 runs (64 to 69 atoms): 59 to 108 s each on 16 vCPUs (AMD EPYC, Intel Xeon).", "optB88-vdW single point on a slab in our DFT code, with a search for lower electronic states, 2 runs (64 to 69 atoms): 23 to 38 s each on 16 vCPUs (AMD EPYC).", "RPBE single point on a slab in our DFT code, with a search for lower electronic states, 2 runs (64 to 69 atoms): 12 to 43 s each on 16 vCPUs (AMD EPYC).", "searches for saddles and their ends with a learned potential, and not DFT (69 atoms): 8 s on one shared H100.", "rev-vdW-DF2 force constants of an adsorbate by finite differences in our DFT code (69 atoms): 336 s on 16 vCPUs (AMD EPYC)."]}